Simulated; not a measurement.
{"formula": "Pb7Bi4Se13", "space_group": "C2/m", "property": "relaxed structure and ground state", "method": {"name": "revPBE", "program": "dft", "in_general": "The crystal is relaxed with density functional theory in a plane-wave PAW code, using revPBE, a GGA functional, with spin. DFT starts from a learned potential's guess (PET-MAD or PET-OMat) where that lies near the starting structure, and from the starting structure too where the guess goes far. A few collinear magnetic orders are tried wherever a moment survives, and the relaxation keeps the starting symmetry unless such an order lowers it. All this is at 0 K, for perfectly ordered crystals, without zero-point energy, spin–orbit coupling, a Hubbard U or long-range dispersion forces.", "caveats": ["Spin–orbit coupling, which is left out, may narrow or close this gap. In our tests on 266 insulators with bismuth, pooled over methods from PBE and r²SCAN to hybrids and G₀W₀, it took 0.45 eV off the gap in the median, and up to 1.7.", "The real crystal has Pb and Bi partly mixed. This is an ordered model of it."]}, "values": {"volume_Å3_per_atom": 31.81, "density_g_per_cm3": 7.21, "formation_energy_eV_per_atom": -0.452, "band_gap_eV": 0.76, "least_direct_gap_eV": 0.79, "magnetic_order": "none"}, "structure": {"cell": {"a": 14.493, "b": 4.323, "c": 24.547, "beta": 96.85}, "sites": [["Pb", "2a", 0, 0, 0], ["Pb", "4i", 0.1429, 0, 0.5431], ["Pb", "4i", 0.2528, 0, 0.2914], ["Pb", "4i", 0.4742, 0, 0.1595], ["Bi", "4i", 0.2572, 0, 0.9144], ["Bi", "4i", 0.4389, 0, 0.6223], ["Se", "2d", 0, 0.5, 0.5], ["Se", "4i", 0.0726, 0, 0.6496], ["Se", "4i", 0.1224, 0, 0.1138], ["Se", "4i", 0.152, 0, 0.8114], ["Se", "4i", 0.2097, 0, 0.4095], ["Se", "4i", 0.3694, 0, 0.042], ["Se", "4i", 0.3849, 0, 0.7285]], "relaxed_in": "revPBE", "starting_structure": "a calculated one from the Materials Project", "before_relaxation": {"space_group": "C2/m", "cell": {"a": 14.303, "b": 4.3, "c": 23.938, "beta": 97.31}, "sites": [["Pb", "2a", 0, 0, 0], ["Pb", "4i", 0.1465, 0, 0.542], ["Pb", "4i", 0.2673, 0, 0.2819], ["Pb", "4i", 0.4892, 0, 0.1632], ["Bi", "4i", 0.2515, 0, 0.9133], ["Bi", "4i", 0.4385, 0, 0.6227], ["Se", "2d", 0, 0.5, 0.5], ["Se", "4i", 0.0767, 0, 0.6525], ["Se", "4i", 0.1264, 0, 0.1182], ["Se", "4i", 0.1423, 0, 0.8068], ["Se", "4i", 0.2078, 0, 0.4104], ["Se", "4i", 0.3684, 0, 0.0399], ["Se", "4i", 0.3769, 0, 0.7303]]}}, "notes_on_the_results": {"notes": ["Relaxed Pb₇Bi₄Se₁₃: space group C2/m, 24 atoms in the primitive cell, 31.81 Å³ per atom, 7.21 g/cm³", "Neighbours: Pb1 has 6 Se at 3.13 Å [PbSe₆ octahedron]. Pb2 and Pb4 have 6 Se at 2.91 to 3.53 Å. Pb3 has 5 Se (2 at 2.94, 1 at 3.04 and 2 at 3.51 Å) [2 more Se at 3.71 Å]. Bi1 and Bi2 have 6 Se at 2.79 to 3.35 Å [BiSe₆ octahedron, uneven bonds, angles 85 to 96°]. Se1 has 4 Pb at 3.09 Å and 2 Bi at 3.23 Å. Se2 has 3 Pb (1 at 2.91 and 2 at 3.51 Å) and 2 Bi at 2.93 Å. Se3 has 2 Bi at 2.91 Å and 3 Pb (1 at 3.13 and 2 at 3.33 Å). Se4 has 1 Bi at 2.79 Å and 2 Pb at 2.97 Å. Se5 has 4 Pb (1 at 3.04, 2 at 3.16 and 1 at 3.53 Å) and 2 Bi at 3.08 Å. Se6 has 3 Pb (1 at 3.10 and 2 at 3.13 Å) and 3 Bi (2 at 3.11 and 1 at 3.35 Å). Se7 has 1 Bi at 2.81 Å and 3 Pb (2 at 2.94 and 1 at 3.22 Å).", "DFT ends in this structure both from the starting structure and from a learned potential's guess.", "Formation energy: −0.452 eV per atom, from fcc Pb (space group Fm-3m), rhombohedral Bi (space group R-3m) and trigonal Se (space group P3_121).", "Magnetism: no moments survive from a start with parallel spins.", "Band gap (revPBE): 0.76 eV, indirect, from a point near k = (0.72, 0, −0.27) to the zone-boundary point k = (1, 0, −0.5). At their nearest, the two edges' k-points lie 0.13 Å⁻¹ apart. The least direct gap is 0.79 eV, at the zone-boundary point k = (1, 0, −0.5). Spin–orbit coupling, which is left out, may narrow or close this gap. In our tests on 266 insulators with bismuth, pooled over methods from PBE and r²SCAN to hybrids and G₀W₀, it took 0.45 eV off the gap in the median, and up to 1.7. Here k is in the reciprocal axes of the conventional cell."]}, "run_times": {"this_calculation": ["The learned potential PET-MAD, first guess at the structure, which DFT may not use (24 atoms): 15 s on 4 vCPUs (AMD EPYC).", "revPBE single point, 2 runs (24 atoms, 20 k-points, spin-polarised): 54 to 55 s each on 4 vCPUs (AMD EPYC).", "revPBE relaxation, 5 runs (24 atoms): from 11 s (20 k-points, 4 steps) to 37 s (40 k-points, 8 steps) on 16 vCPUs, summing to 2.0 min.", "revPBE single point with band energies, 4 runs (24 atoms, 40 k-points): from 10 s (bands at 5 k-points) to 25 s (bands at 54 k-points) on 16 vCPUs, summing to 63 s.", "Together these used 57 vCPU-minutes."]}}